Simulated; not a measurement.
{"formula": "SmGa2", "space_group": "P6/mmm", "property": "plasma frequency and Fermi velocity", "method": {"name": "r²SCAN", "program": "Our DFT code and BoltzTraP2 26.3.1", "known_error": "In our tests on 28 metals, its plasma frequencies missed the measured ones by 13% in the median and were mostly too high, most of all in the magnets Fe and FeSn, at 1.7 and 2.6 times the measured."}, "notes": ["BoltzTraP2 interpolated the bands from 270 irreducible k-points. The sums over the Fermi surface are at 300 K, without spin–orbit coupling. The plasma frequency is Drude's, unscreened. All electrons are taken to have one mean free path λ, which isn't calculated. Correlations that make electrons heavier are left out.", "The remaining notes are on the crystal's structure and ground state.", "Sm is calculated as trivalent, with its 4f electrons held in the core, so their moment and levels are left out. Its PAW file is pslibrary's, regenerated with an added f projector that was set by agreement with VASP."], "values": {"plasma_frequency_eV": 4.65, "rms_fermi_velocity_1e5_m_per_s": 6.84, "resistivity_times_mean_free_path_1e-16_ohm_m2": 16.1, "lowest_plasma_frequency_eV": 4.17, "highest_plasma_frequency_eV": 4.88, "resistivity_times_mean_free_path_along_best_axis_1e-16_ohm_m2": 15.1, "resistivity_times_mean_free_path_along_worst_axis_1e-16_ohm_m2": 18.6}, "structure": {"cell": {"a": 4.213, "c": 4.236}, "sites": [["Sm", "1a", 0, 0, 0], ["Ga", "2d", "1/3", "2/3", 0.5]], "relaxed_in": "r²SCAN", "starting_structure": "a measured one from the Crystallography Open Database"}, "ground_state": {"method": "r²SCAN", "program": "our DFT code", "energy_above_hull_meV_per_atom": 0, "magnetic_order_without_4f_moments": "none"}, "notes_on_the_results": {"notes": ["The plasma frequency is 4.88 eV in the ab plane and 4.17 along c, with a root mean square of 4.65.", "The resistivity times λ is 15.1 × 10⁻¹⁶ Ω m² in the ab plane and 18.6 along c, with a harmonic mean of 16.1."]}, "run_times": {"this_property": ["Our DFT code, r²SCAN single point with band energies, 3 runs (3 atoms, 900 k-points): from 7 s (bands at 96 k-points) to 9 s (bands at 320 k-points) on 4 vCPUs (AMD EPYC), summing to 24 s.", "BoltzTraP2, band interpolation and Boltzmann transport, 2 runs (3 atoms, 3 bands): 6 s (96 irreducible k-points) and 6 s (270 irreducible k-points) on 4 vCPUs (AMD EPYC).", "Together these used 2.4 vCPU-minutes."]}}